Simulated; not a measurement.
{"formula": "LaIr3", "space_group": "R-3m", "property": "relaxed structure and ground state", "method": {"name": "revPBE", "program": "dft", "in_general": "The crystal is relaxed with density functional theory in a plane-wave PAW code, using revPBE, a GGA functional, with spin. DFT starts from a learned potential's guess (PET-MAD or PET-OMat) where that lies near the starting structure, and from the starting structure too where the guess goes far. A few collinear magnetic orders are tried wherever a moment survives, and the relaxation keeps the starting symmetry unless such an order lowers it. All this is at 0 K, for perfectly ordered crystals, without zero-point energy, spin–orbit coupling, a Hubbard U or long-range dispersion forces."}, "structure": {"cell": {"a": 5.434, "c": 26.793}, "sites": [["La", "3a", 0, 0, 0], ["La", "6c", 0, 0, 0.1395], ["Ir", "3b", 0, 0, 0.5], ["Ir", "6c", 0, 0, 0.3315], ["Ir", "18h", 0.1642, 0.8358, 0.4134]], "relaxed_in": "revPBE", "starting_structure": "a calculated one from the Materials Project", "before_relaxation": {"space_group": "R-3m", "cell": {"a": 5.393, "c": 26.583}, "sites": [["La", "3a", 0, 0, 0], ["La", "6c", 0, 0, 0.1396], ["Ir", "3b", 0, 0, 0.5], ["Ir", "6c", 0, 0, 0.3313], ["Ir", "18h", 0.1641, 0.8359, 0.4134]]}}, "values": {"volume_Å3_per_atom": 19.04, "density_g_per_cm3": 15.61, "formation_energy_eV_per_atom": -0.522, "band_gap_eV": 0.0, "magnetic_order": "none"}, "notes_on_the_results": {"notes": ["Relaxed LaIr₃: space group R-3m, 12 atoms in the primitive cell, 19.04 Å³ per atom, 15.61 g/cm³", "Neighbours: La1 has 18 Ir (6 at 3.14 and 12 at 3.46 Å) and 2 La at 3.74 Å. La2 has 12 Ir (6 at 3.15, 3 at 3.22 and 3 at 3.44 Å) and 4 La (3 at 3.46 and 1 at 3.74 Å). Ir1 has 6 Ir at 2.79 Å and 6 La at 3.22 Å [icosahedron]. Ir2 has 9 Ir (3 at 2.63, 3 at 2.69 and 3 at 3.14 Å) and 3 La at 3.14 Å. Ir3 has 7 Ir at 2.63 to 2.79 Å and 5 La (2 at 3.15, 1 at 3.44 and 2 at 3.46 Å) [icosahedron].", "Formation energy: −0.522 eV per atom, from double hcp La (space group P6_3/mmc) and fcc Ir (space group Fm-3m).", "Magnetism: no moments. No lower state came from starting with parallel or opposed spins.", "Band gap (revPBE): none, so it is a metal. The density of states at the Fermi level, averaged over about 0.1 eV, is 0.93 per eV per atom."]}, "run_times": {"this_calculation": ["revPBE single point, 18 runs (12 atoms): from 8 s (49 k-points, spin-polarised) to 21 s (196 k-points, spin-polarised, light settings) on 4 vCPUs (AMD EPYC), summing to 4.3 min.", "revPBE single point, 3 runs (12 atoms, 196 k-points, spin-polarised, light settings): 15 to 24 s each on 16 vCPUs (Intel Xeon), summing to 55 s.", "revPBE relaxation (12 atoms, 196 k-points, 5 steps): 15 s on 4 vCPUs (AMD EPYC).", "revPBE single point with band energies (12 atoms, 196 k-points, bands at 98 k-points): 22 s on 4 vCPUs (AMD EPYC).", "Together these used 34 vCPU-minutes."]}}